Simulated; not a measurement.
{"material": "amorphous Si₅₅H₄₅ at 2.042 g/cm³", "nominal_atomic_percent": {"H": 45.0, "Si": 55.0}, "how_its_cells_were_made": "Learned potentials (NEPs) cooled 6 melts of about 147 atoms (starting temperature 1900 to 2100 K) at 4.2 to 270 K/ps, at the stated density. Of several coolings of each, the amorphous one of lowest energy was annealed by the learned potential PET-MAD. The amorphous ones were 6 from NEP89. VASP, in r²SCAN+rVV10 without spin, then relaxed each glass's atoms at 0 K. Springs hindered gas molecules from forming while it was hot. The density is an input. So fast a quench leaves far more dangling bonds than a real film has, and the composition may really crystallise or unmix.", "cell": "Number 4 of 6. One cell's values scatter about the glass's.", "atoms_in_the_cell": {"H": 66, "Si": 81}, "structure": {"method": "A learned potential's quench, last relaxed in r²SCAN+rVV10 by our DFT code.", "cubic_cell_side_angstrom": 12.394, "positions_angstrom": {"H": [[4.85, 5.29, 6.43], [7.55, 6.37, 10.92], [6.1, 4.88, 11.66], [6.76, 6.87, 4.31], [10.75, 4.06, 12.19], [4.11, 10.85, 1.99], [10.82, 1.47, 9.1], [2.52, 11.16, 12.33], [5.14, 3.25, 7.15], [2.21, 9.4, 3.98], [6.66, 7.08, 0.66], [6.8, 4.94, 8.27], [2.79, 8.77, 8.68], [11.59, 2.26, 5.01], [7.61, 9.54, 1.0], [2.91, 9.18, 6.37], [2.64, 11.5, 4.55], [9.08, 8.41, 3.72], [4.97, 8.95, 2.87], [1.4, 2.16, 10.47], [5.28, 9.9, 12.16], [1.61, 1.1, 8.39], [4.15, 7.25, 7.29], [6.62, 7.79, 6.56], [0.58, 10.95, 1.21], [11.94, 2.51, 7.35], [8.86, 5.69, 9.06], [1.65, 11.67, 6.97], [5.12, 5.85, 1.3], [10.2, 6.58, 2.62], [10.05, 0.82, 11.63], [1.1, 9.05, 2.03], [10.79, 8.85, 5.26], [5.19, 4.28, 9.54], [1.81, 7.56, 5.16], [10.63, 11.57, 9.76], [9.11, 7.41, 5.63], [6.46, 3.35, 5.33], [4.38, 7.63, 9.68], [6.23, 6.94, 8.84], [10.6, 10.83, 3.71], [9.45, 2.99, 10.41], [11.34, 7.31, 9.44], [11.04, 9.2, 8.01], [10.97, 8.71, 2.81], [9.39, 9.32, 6.49], [2.53, 0.76, 11.53], [9.4, 8.49, 1.38], [10.55, 10.19, 0.12], [4.29, 8.46, 0.91], [3.79, 4.52, 8.19], [11.47, 5.01, 10.28], [3.96, 11.29, 6.49], [10.45, 6.49, 7.34], [10.77, 3.87, 8.95], [6.39, 8.29, 10.87], [7.01, 3.12, 8.99], [2.12, 7.17, 7.04], [2.93, 11.27, 8.52], [0.4, 0.6, 12.0], [1.57, 1.0, 6.21], [11.4, 2.08, 10.73], [0.39, 11.74, 10.0], [8.96, 10.09, 8.49], [6.7, 5.47, 5.95], [8.56, 9.9, 10.91]], "Si": [[2.6, 2.01, 5.9], [10.72, 1.05, 5.02], [0.6, 10.78, 6.44], [5.33, 0.37, 4.05], [11.83, 7.3, 0.13], [6.62, 1.92, 9.77], [3.49, 1.74, 3.82], [10.21, 0.17, 8.73], [0.61, 11.66, 2.51], [3.34, 3.63, 12.23], [7.91, 1.87, 3.24], [8.94, 6.04, 10.52], [6.58, 8.27, 9.4], [11.07, 3.71, 7.51], [3.07, 7.2, 4.47], [10.2, 7.92, 10.18], [0.95, 4.75, 3.8], [12.23, 5.52, 6.65], [7.04, 2.0, 12.07], [2.28, 6.21, 2.58], [5.37, 0.56, 0.33], [7.91, 3.89, 0.69], [4.08, 11.29, 9.52], [5.43, 11.57, 2.12], [0.56, 10.28, 10.19], [6.52, 8.32, 5.18], [2.36, 4.22, 8.4], [6.44, 0.7, 6.03], [11.11, 1.99, 1.75], [4.66, 1.84, 7.08], [7.85, 11.2, 10.92], [7.64, 6.11, 1.22], [1.75, 6.03, 9.72], [9.79, 7.06, 1.27], [1.04, 3.8, 0.06], [7.89, 0.08, 8.98], [1.99, 1.15, 2.22], [5.62, 11.11, 11.37], [1.32, 7.79, 1.29], [7.62, 5.22, 7.07], [11.64, 8.45, 4.11], [8.71, 8.65, 8.67], [7.55, 5.64, 3.51], [11.59, 6.11, 4.49], [0.13, 9.28, 8.1], [12.11, 1.93, 12.02], [9.06, 7.02, 7.06], [2.66, 10.21, 11.18], [10.94, 11.87, 6.62], [0.11, 5.53, 11.21], [9.12, 3.71, 6.24], [4.52, 8.96, 4.29], [4.84, 4.77, 10.89], [8.18, 9.52, 4.13], [11.33, 9.35, 11.56], [1.84, 4.22, 6.04], [2.27, 2.09, 9.28], [8.76, 0.44, 12.24], [3.8, 5.23, 5.38], [9.61, 4.9, 4.24], [6.46, 3.57, 3.86], [3.24, 1.36, 0.28], [7.09, 11.25, 7.17], [4.44, 1.21, 9.3], [4.27, 3.88, 3.54], [8.7, 12.34, 2.08], [3.16, 8.26, 12.34], [9.43, 3.39, 2.41], [0.92, 7.13, 7.91], [0.64, 3.09, 2.25], [9.02, 10.65, 5.96], [5.48, 9.91, 8.19], [0.91, 10.06, 4.22], [7.4, 10.43, 2.17], [3.94, 5.0, 1.6], [9.48, 4.05, 11.45], [10.81, 12.25, 3.04], [3.7, 8.65, 7.51], [8.51, 1.66, 5.44], [3.71, 6.77, 10.68], [4.01, 11.14, 5.01]]}}, "density": {"method": "It's an input.", "g_per_cm3": 2.04}, "pressure": {"method": "The static pressure at that density, in r²SCAN+rVV10 by our DFT code.", "known_error": "It was within 1.5 GPa of VASP's in 19 films. It depends on the quench, and isn't a prediction of a deposited film's stress.", "gpa": 6.7}, "thermal_conductivity": {"method": "Calculated by the harmonic theory of Allen and Feldman, in r²SCAN+rVV10 without spin, by our plane-wave PAW DFT code. That relaxed the cell's atoms again at its volume, to 0.003 eV/Å, and found its force constants by perturbation theory, at 500 eV and the k-point (¼, ¼, ¼). They were interpolated to 4×4×4 wavevectors. The long-ranged forces of the Born charges are left out in this cell, where the filled and empty levels at that k-point, which may be a defect's, lie within 0.5 eV, and the levels there are smeared by 0.05 eV. A mode's diffusivity sums its couplings to the others by the heat flux, and we gave that sum's delta function a Gaussian's standard deviation of 1.1 meV, which is four spacings of the lower half of the modes. The modes have Bose–Einstein statistics, and the structure is frozen at every temperature. Anharmonicity, the long free paths of sound waves, any electrons' heat and a film's interfaces are left out.", "known_error": "It failed its check, and can read far too low. For 17 films of silicon nitride, silicon and carbon at room temperature, it gave a median 0.7 of the measured value, and 0.4 to 1.0 for eight in ten. It told them apart no better than one constant does. Hydrogenated silicon came out at a third of the measured value, and a bulk diamond-like carbon at under a tenth. Three carbon films read 0.8 to 1.5 at room temperature, and 0.4 to 0.9 at 100 K.", "at_300_k_w_per_m_k": 0.532, "along_x_y_and_z_at_300_k_w_per_m_k": [0.531, 0.534, 0.529], "by_temperature_w_per_m_k": {"100 K": 0.321, "150 K": 0.405, "200 K": 0.462, "250 K": 0.502, "300 K": 0.532, "400 K": 0.568, "500 K": 0.588, "600 K": 0.6}}, "run_times": ["r²SCAN+rVV10 relaxation, perturbation theory and Allen–Feldman sums in our DFT code (147 atoms): 1,657 s on 16 vCPUs (AMD EPYC)."]}